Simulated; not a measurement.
{"formula": "NbIrIn", "space_group": "P-62m", "property": "relaxed structure and formation energy", "method": {"name": "r²SCAN", "program": "dft", "known_error": "On alloys and other crystals with few anions or none in our tests, it missed measured formation enthalpies by 0.05 eV per atom and volumes by 1.5% on average. Its competing phases and elements may have used any of our builds. Put on one zero, their energies agreed within 0.13 meV per atom in nine of ten, but about one magnetic run in fifty ended in another state."}, "notes": ["A learned potential took the relaxation's first steps, and DFT finished it. No distortion of lower symmetry was looked for, except any that an order of spins or orbitals brings, so the crystal may be unstable against one.", "The values with spin–orbit coupling rest on a further run, with no atom moved. All the others leave it out.", "The hull is built from a list of measured and predicted phases of these elements, in the same method. Most of those were relaxed by a learned potential and then loosely by DFT, which in a few left the potential's cell as it was.", "In our tests the cohesive energies of 22 transition metals missed by 0.4 eV per atom on average, and a compound carries its elements' errors in proportion.", "The states at the Fermi level are averaged over about 0.1 eV.", "A label such as Ir1 counts that element's sites, in the structure's order.", "The formation energy is relative to bcc Nb, fcc Ir and tetragonal In.", "Our list of phases has no other structure of this formula, so none was compared."], "structure": {"cell": {"a": 7.747, "c": 2.981}, "sites": [["Nb", "3f", 0.3704, 0, 0], ["Ir", "1a", 0, 0, 0], ["Ir", "2d", "1/3", "2/3", 0.5], ["In", "3g", 0.7054, 0, 0.5]], "relaxed_in": "r²SCAN", "before_relaxation": {"source": "a calculated one from the Open Quantum Materials Database", "space_group": "P-62m", "cell": {"a": 7.791, "c": 2.999}, "sites": [["Nb", "3f", 0.3696, 0, 0], ["Ir", "1a", 0, 0, 0], ["Ir", "2d", "1/3", "2/3", 0.5], ["In", "3g", 0.7042, 0, 0.5]]}}, "values": {"formation_energy_eV_per_atom": -0.364, "energy_above_hull_meV_per_atom": 61, "cohesive_energy_eV_per_atom": 5.68, "band_gap_eV": 0.0, "states_at_fermi_level_per_eV_per_atom": 0.4, "unenhanced_sommerfeld_coefficient_mJ_per_K2_per_mol_of_atoms": 0.95, "density_g_per_cm3": 12.86, "volume_Å3_per_atom": 17.21, "magnetic_order": "none", "formation_energy_with_spin_orbit_eV_per_atom": -0.36, "band_gap_with_spin_orbit_eV": 0.0, "states_at_fermi_level_with_spin_orbit_per_eV_per_atom": 0.42, "dimensions_of_bonding": 3, "is_polar": false, "nearest_neighbours_Å": {"Ir–In": 2.73, "Nb–Ir": 2.87}, "neighbours": {"Nb": "5 Ir at 2.87 Å, 2 Nb at 2.98 Å and 6 In (2 at 2.99 and 4 at 3.02 Å)", "Ir1": "6 In at 2.73 Å, 3 Nb at 2.87 Å and 2 Ir at 2.98 Å", "Ir2": "3 In at 2.74 Å, 6 Nb at 2.87 Å and 2 Ir at 2.98 Å", "In": "4 Ir (2 at 2.73 and 2 at 2.74 Å), 2 In at 2.98 Å and 6 Nb (2 at 2.99 and 4 at 3.02 Å) [anticuboctahedron]"}, "lowest_mixture_of_other_formulas": [{"formula": "IrIn3", "space_group": "Pnma", "share_of_atoms": 0.444, "formation_energy_eV_per_atom": -0.269, "structure_is_from": "the Materials Project"}, {"formula": "NbIr", "space_group": "Cmcm", "share_of_atoms": 0.333, "formation_energy_eV_per_atom": -0.59}, {"formula": "Nb3Ir", "space_group": "Pm-3n", "share_of_atoms": 0.222, "formation_energy_eV_per_atom": -0.487, "structure_is_from": "the Materials Project"}], "energy_above_that_mixture_meV_per_atom": 61}, "notes_on_the_results": {"notes": ["No lower state came from starting with parallel or opposed spins."]}, "run_times": {"relaxation_and_ground_state": ["The learned potential PET-MAD, first guess at the structure, which DFT may not use (9 atoms): 11 s on 4 vCPUs (AMD EPYC).", "r²SCAN single point, 9 runs: from 14 s (9 atoms, 300 k-points, light settings) to 54 s (18 atoms, 150 k-points, spin-polarised, light settings) on 4 vCPUs (Intel Xeon), summing to 4.2 min.", "r²SCAN single point, 3 runs (18 atoms, spin-polarised, light settings): from 19 s to 40 s (both of those: 216 k-points) on 16 vCPUs, summing to 85 s.", "r²SCAN relaxation (9 atoms, 325 k-points, 5 steps): 32 s on 4 vCPUs (Intel Xeon).", "r²SCAN single point with band energies (9 atoms, 325 k-points, bands at 156 k-points): 8 s on 16 vCPUs (AMD EPYC).", "r²SCAN single point with density of states (9 atoms, 160 k-points, 1,280-point k-mesh for the density of states): 27 s on 4 vCPUs (Intel Xeon).", "r²SCAN+SOC single point with density of states (9 atoms, 160 k-points, 1,280-point k-mesh for the density of states): 62 s on 16 vCPUs (Intel Xeon).", "Together these used 63 vCPU-minutes."]}}